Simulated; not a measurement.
{"formula": "SrAu3Ga3", "space_group": "Pmmn", "property": "electric field gradients and quadrupole couplings", "method": {"name": "r²SCAN", "program": "dft", "known_error": "These runs use's own PAW data, which differ from the ground state's."}, "notes": ["The gradients are for atoms at rest. Vzz is the tensor's principal value of largest size. A coupling is the size of eQVzz/h, for the isotope's tabulated quadrupole moment Q (Stone, IAEA, INDC(NDS)-0833, 2021). A site's number counts its element's sites in the structure's order.", "Spin–orbit coupling is left out, which can move the gradients at and beside Au. In our tests it moved some heavy elements' by next to nothing, and Bi's in Bi₂Se₃ by over half."], "caution": "Some of these results are doubtful; see the notes after them.", "structure": {"origin_choice": 2, "cell": {"a": 4.436, "b": 7.248, "c": 8.738}, "sites": [["Sr", "2a", 0.25, 0.25, 0.2459], ["Au", "2b", 0.25, 0.75, 0.4417], ["Au", "4e", 0.25, 0.0308, 0.8996], ["Ga", "2b", 0.25, 0.75, 0.1136], ["Ga", "4e", 0.25, 0.0575, 0.6083]], "relaxed_in": "r²SCAN", "starting_structure": "a guess, made by putting other elements into another crystal's structure, and relaxing or resizing it with learned potentials"}, "values": {"sites": {"Sr": {"Vzz_1e21_V_per_m2": -1.87, "asymmetry": 0.18, "isotope": "87Sr", "quadrupole_coupling_size_MHz": 13.8, "highest_NQR_line_MHz": 2.29}, "Au1": {"Vzz_1e21_V_per_m2": 17.9, "asymmetry": 0.5, "Vzz_axis": "along c (towards a neighbouring Ga)", "isotope": "197Au", "quadrupole_coupling_size_MHz": 237, "highest_NQR_line_MHz": 124}, "Au2": {"Vzz_1e21_V_per_m2": 19.9, "asymmetry": 0.52, "Vzz_axis": "at 87° to its shortest bond (to Ga)", "isotope": "197Au", "quadrupole_coupling_size_MHz": 263, "highest_NQR_line_MHz": 137}, "Ga1": {"Vzz_1e21_V_per_m2": 4.1, "asymmetry": 0.24, "isotope": "69Ga", "quadrupole_coupling_size_MHz": 17.0, "highest_NQR_line_MHz": 8.57}, "Ga2": {"Vzz_1e21_V_per_m2": -3.34, "asymmetry": 0.26, "isotope": "69Ga", "quadrupole_coupling_size_MHz": 13.8, "highest_NQR_line_MHz": 6.98}}}, "ground_state": {"method": "r²SCAN", "program": "dft", "energy_above_hull_meV_per_atom": 0, "magnetic_order": "none"}, "notes_on_the_results": {"notes": ["By Löwdin's projections in the DFT code, Au1's d orbitals hold 9.54 electrons, and dxy + dx²−y² − (dxz + dyz)/2 − dz² is −0.06, with z along the axis of Vzz; Au2's d orbitals hold 9.63 electrons, and dxy + dx²−y² − (dxz + dyz)/2 − dz² is −0.03, with z along the axis of Vzz. These counts move charge from anions to cations, so they compare only between sites with like neighbours, and to about 0.03 electron. A positive imbalance makes Vzz more positive, but uneven p orbitals, which aren't counted, often outweigh it.", "The gradient at Au1 and Au2 is less sure than the known error says. Those of linear gold(I) were 11 to 38% too small, and those of square-planar gold(III) up to 1.9 mm/s off, most of all where the measured one is near zero.", "At Sr, Ga1 and Ga2, a coarser mesh of k-points may change the gradient by up to a quarter, or by 0.04 × 10²¹ V/m² where it is small."]}, "run_times": {"this_property": ["r²SCAN single point with electric field gradients (14 atoms, 700 k-points): 2.8 min on 4 vCPUs (Intel Xeon).", "r²SCAN single point with electric field gradients on a coarser k-mesh as a check (14 atoms, 320 k-points): 92 s on 4 vCPUs (Intel Xeon).", "r²SCAN single point (14 atoms, 320 k-points): 24 s on 16 vCPUs (AMD EPYC).", "Together these used 24 vCPU-minutes."]}}